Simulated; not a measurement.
{"property": "how strain changes a hop's barrier", "host": "α-Al2O3", "formula": "Al2O3", "defect": "an interstitial F", "symbol": "F_i", "method": "Plane-wave PAW DFT, in a supercell of 190 sites with one k-point away from Γ, Gaussian smearing of 0.01 eV and no symmetry, at 0 K and without vibrations, dispersion or spin–orbit coupling. The starts are the lowest form and the highest saddle of the lowest path for long-range travel that a search with elastic bands had found in r²SCAN, without strain and with an older build. r²SCAN relaxed the atoms to 0.005 eV/Å without strain, and to 0.01 at each strain of the series. The saddle, to twice those forces, came from a minimum-mode search that tested its curvature and order once but not its ends, and was mostly followed by relaxations across that mode and our own Newton steps along it. HSE06, PBEsol and DD-r²SCAN each moved the atoms again, without strain. Each method has its own lattice and elastic constants, and its cutoff's middle is 570 eV in r²SCAN, 510 eV in HSE06, 510 eV in PBEsol and 570 eV in DD-r²SCAN. DD-r²SCAN is a dielectric-dependent global hybrid on r²SCAN, whose 32.2% of exact exchange is the inverse of r²SCAN's optical permittivity. Each relaxed cell was searched for lower electronic states. A strained one starts from the unstrained structure and magnetic order, so another form may come lower under strain. Dipoles come from the stress less the perfect supercell's, averaged over the defect's own symmetry. Charged formation energies have Kumagai and Oba's correction, with r²SCAN's static permittivity and its slope in the strain. Their dipoles take the band edge's own slope, in place of the program's estimated offset. A barrier is a plain difference of energies.", "known_error": "This kind missed its check against measurements. The main methods missed five measured migration volumes, all small, by 93% of their mean size on average. Only one was in a host with a gap, germanium, where r²SCAN has the right sign but over twice the size. No saddle's anisotropy was checked. A migration volume can depend on the supercell's size, mostly in oxides and Ge. In r²SCAN a larger supercell changed 13 of 77 migration volumes by over 10% and 0.5 Å³, with a median of 19% among those. Ten of them were among the 32 in oxides, and two among the five in Ge.", "definitions": "Strain and stress are positive in tension. The conventional cell's a lies along x and its b in the plane of x and y, and tensors are listed as xx, yy, zz, yz, xz and xy. The elastic dipole is minus the formation energy's slope in the strain, with the atoms' chemical potentials fixed. The relaxation volume is that energy's slope in the pressure, where 1 Å³ is 6.24 meV/GPa. It's the crystal's change of volume at a fixed number of sites. An atom's listed neighbours are only its nearest, and may leave out bonds that are over about a tenth longer. A charged defect's values depend on where its electrons go, and have the Fermi level tied to the valence band's top unless they name the conduction band. Where a strain splits either edge, dipoles and slopes take its mean. The barrier is the saddle's energy over the lowest form's, which needn't lie beside it, and leaves out the defect's formation. The migration dipole is the saddle's less the mean over the lowest form's orientations, and a positive migration volume means that pressure raises the barrier. Under biaxial strain the crystal is a film on the named plane with a free face, and under uniaxial stress a bar along the named direction with free sides, both by linear elasticity. Slopes are for the printed orientation under each equivalent plane or direction. The series takes at each sign the one that lowers the energy most, as if the defect could turn, and does so for the form and the saddle separately, so it gives the easiest copy of this hop, which needn't be enough for long-range travel. The barrier's slopes hold only while a strain splits the lowest form's orientations by less than kT.", "notes": ["In its lowest form the added F has taken a site of O, and the lattice nearby has made room for the O that it ousted.", "Another form lay within 0.15 eV of the lowest, and could fall below it under strain.", "This charge needn't be the stable one at a given Fermi level.", "Without strain, one such path runs only within one plane, or any equivalent one, and the search found none as low that spreads further.", "PBEsol has no value for the saddle, since its spin was shared out differently.", "In r²SCAN the search for lower electronic states lowered the saddle by 0.11 eV, and the values are for that lower state."], "host_crystal": {"space_group": "R-3c", "a_b_c_Å": {"r²SCAN": [4.759, 4.759, 12.996], "HSE06": [4.753, 4.753, 12.98], "PBEsol": [4.774, 4.774, 13.014], "DD-r²SCAN": [4.719, 4.719, 12.89]}, "volume_per_atom_Å3": {"r²SCAN": 8.5, "HSE06": 8.46, "PBEsol": 8.56, "DD-r²SCAN": 8.29}, "bulk_modulus_GPa": {"r²SCAN": 255, "HSE06": 258, "PBEsol": 242, "DD-r²SCAN": 277}, "elastic_constants_in_r²SCAN_GPa": {"C11": 499, "C12": 162, "C13": 119, "C14": 22, "C24": -22, "C33": 503, "C44": 150, "C56": 22, "C66": 168}, "band_gap_eV": {"r²SCAN": 7.15, "HSE06": 8.17, "PBEsol": 6.04, "DD-r²SCAN": 10.51}, "gap_under_pressure_meV_per_GPa": {"r²SCAN": 49.6, "HSE06": 51.3, "PBEsol": 49.4, "DD-r²SCAN": 50.2}}, "lowest_form": {"charge": 1, "net_spin_μB": 0, "structure_in_r²SCAN": {"point_group_within_0.1_Å": "1", "in_words": "One F has 2 Al at 1.81 to 1.90 Å and 1 O at 2.10 Å, and lies 0.40 Å from a site of O, which in the perfect crystal has 4 neighbours at a mean 1.91 Å. One O has 1 O at 1.42 Å and 2 Al at 1.80 to 1.83 Å, and lies 0.82 Å from a site of O, which in the perfect crystal has 4 neighbours at a mean 1.91 Å. One O has 1 O at 1.42 Å and 2 Al at 1.79 to 1.85 Å, and lies 0.62 Å from a site of O, which in the perfect crystal has 4 neighbours at a mean 1.91 Å.", "nearest_atoms_Å": ["O 0.03 -0.23 -0.06", "O -0.05 -1.64 0.16", "F 0.02 1.86 -0.10", "Al 0.86 -2.72 -0.95", "Al 0.91 0.20 -1.57", "Al 0.85 3.13 0.89", "Al 0.89 0.23 1.49", "Al -1.69 -1.21 0.89", "Al -1.67 1.60 -0.94"]}, "Bader_charges_and_volumes_in_r²SCAN": "F -0.92 e and 10.2 Å³; O -0.94 e and 8.5 Å³; O -0.88 e and 9.4 Å³; the perfect host's Al +2.60 e and 3.1 Å³; the perfect host's O -1.73 e and 12.1 Å³", "elastic_dipole_eV": {"r²SCAN": [14.5, 20.8, 23.0, 0.9, -1.2, 1.5], "HSE06": [14.5, 21.0, 22.8, 1.0, -1.3, 2.0], "PBEsol": [13.6, 19.1, 22.0, 0.8, -1.2, 1.3], "DD-r²SCAN": [14.9, 22.1, 23.4, 1.0, -1.4, 2.1]}, "relaxation_volume_Å3": {"r²SCAN": 12.2, "HSE06": 12.2, "PBEsol": 12.2, "DD-r²SCAN": 11.7}, "relaxation_volume_with_the_Fermi_level_at_the_conduction_band_Å3": {"r²SCAN": 20.2, "HSE06": 20.4, "PBEsol": 20.1, "DD-r²SCAN": 19.7}}, "saddle": {"charge": 1, "net_spin_μB": 0, "structure_in_r²SCAN": {"point_group_within_0.1_Å": "1", "in_words": "One F lies between the sites, with 1 O at 1.69 Å, 1 Al at 1.70 Å and 1 O at 1.97 Å. The host's other largest moves are O by 0.45 Å and Al by 0.38 Å. The largest moments, in μB, are -0.34 on O and 0.29 on O.", "nearest_atoms_Å": ["F 0.00 0.00 0.00", "O -1.08 -1.25 0.36", "Al -0.06 0.86 1.47", "O 1.78 0.76 0.38"]}, "Bader_charges_and_volumes_in_r²SCAN": "F -0.53 e and 7.9 Å³", "elastic_dipole_eV": {"r²SCAN": [12.8, 17.3, 22.3, 6.3, 1.2, 3.2], "HSE06": [12.6, 17.2, 22.1, 6.5, 1.2, 2.9], "DD-r²SCAN": [12.4, 18.2, 22.2, 6.8, 1.9, 3.3]}, "relaxation_volume_Å3": {"r²SCAN": 11.0, "HSE06": 10.9, "DD-r²SCAN": 10.3}, "relaxation_volume_with_the_Fermi_level_at_the_conduction_band_Å3": {"r²SCAN": 19.0, "HSE06": 19.1, "DD-r²SCAN": 18.3}}, "hop": {"largest_moves_between_its_ends": "F by (-2.1, -1.2, -0.1) Å, O by (-1.1, -0.9, 1.6) Å and O by (-1.5, -0.8, 0.0) Å", "barrier_eV": {"r²SCAN": 1.91, "HSE06": 2.47, "DD-r²SCAN": 2.66}, "migration_dipole_eV": {"r²SCAN": [-4.8, -0.3, -0.7, 6.3, 1.2, 3.2], "HSE06": [-5.2, -0.6, -0.7, 6.5, 1.2, 2.9], "DD-r²SCAN": [-6.0, -0.3, -1.1, 6.8, 1.9, 3.3]}, "migration_volume_Å3": {"r²SCAN": -1.2, "HSE06": -1.3, "DD-r²SCAN": -1.4}, "slopes_of_the_barrier": {"meV_per_%_of_biaxial_strain": {"(0 0 1)": {"r²SCAN": 48, "HSE06": 54, "DD-r²SCAN": 57}}, "meV_per_%_of_strain_under_uniaxial_stress": {"[1 0 0]": {"r²SCAN": 58, "HSE06": 61, "DD-r²SCAN": 70}, "[0 1 0]": {"r²SCAN": 31, "HSE06": 29, "DD-r²SCAN": 29}, "[1 1 0]": {"r²SCAN": -38, "HSE06": -33, "DD-r²SCAN": -39}}}, "classical_rates_with_an_assumed_prefactor_of_1e13_per_s": {"at_400_°C": {"log10_of_hops_per_s": {"r²SCAN": -1.3, "HSE06": -5.5, "DD-r²SCAN": -6.9}, "factor_at_1_GPa_of_pressure": {"r²SCAN": 1.1, "HSE06": 1.2, "DD-r²SCAN": 1.2}, "range_of_the_methods_in_decades": 5.6}, "at_1000_°C": {"log10_of_hops_per_s": {"r²SCAN": 5.4, "HSE06": 3.2, "DD-r²SCAN": 2.5}, "factor_at_1_GPa_of_pressure": {"r²SCAN": 1.1, "HSE06": 1.1, "DD-r²SCAN": 1.1}, "range_of_the_methods_in_decades": 2.9}}}, "agreement_of_the_methods": "Each of the defect's volumes and slopes has 3 to 4 methods. Of the 9 that aren't close to zero, they agree on every sign, and their range is a median 7% of the largest size.", "series_in_r²SCAN": {"hydrostatic_pressure": {"volume_change_%": [-1.5, 0.0, 1.5], "pressure_GPa": [3.96, 0.0, -3.71], "lowest_form": {"mean_distance_from_F_to_its_2_nearest_Al_Å": [1.848, 1.854, 1.861]}, "saddle": {"mean_distance_from_F_to_its_1_nearest_O_Å": [1.698, 1.693, 1.69]}, "barrier_eV": [1.886, 1.914, 1.943]}, "biaxial_strain_on_(0 0 1)": {"strain_%": [-2.0, -1.0, 0.0, 1.0, 2.0], "stress_GPa": [-12.97, -6.27, 0.0, 5.85, 11.31], "volume_change_per_unit_strain": 1.53, "lowest_form": {"mean_distance_from_F_to_its_2_nearest_Al_Å": [1.841, 1.848, 1.854, 1.862, 1.869]}, "saddle": {"mean_distance_from_F_to_its_1_nearest_O_Å": [1.695, 1.693, 1.693, 1.694, 1.693]}, "barrier_eV": [1.822, 1.867, 1.914, 1.964, 2.016]}, "uniaxial_stress_along_[1 0 0]_unless_another_is_named": {"strain_%": [-1.0, 0.0, 1.0], "stress_GPa": [-4.31, 0.0, 4.23], "volume_change_per_unit_strain": 0.54, "lowest_form": {"direction": ["[1 0 0]", null, "[1 1 0]"], "mean_distance_from_F_to_its_2_nearest_Al_Å": [1.85, 1.854, 1.862]}, "saddle": {"direction": ["[1 0 0]", null, "[1 1 0]"], "mean_distance_from_F_to_its_1_nearest_O_Å": [1.705, 1.693, 1.709]}, "barrier_eV": [1.896, 1.914, 1.922]}}, "run_times": ["r²SCAN relaxation and search for lower states of the perfect supercell, in the DFT code (190 atoms): 118 s on 8 vCPUs (AMD EPYC).", "r²SCAN relaxation and search for lower states, in the DFT code (191 atoms): 117 s on 8 vCPUs (AMD EPYC).", "r²SCAN relaxations and searches for lower states under strain of the perfect supercell, in the DFT code, 4 runs (190 atoms): 191 to 291 s each on 8 vCPUs (AMD EPYC).", "r²SCAN relaxations and searches for lower states under strain, in the DFT code (191 atoms): 720 s on 8 vCPUs (AMD EPYC).", "r²SCAN saddle search and search for lower states, in the DFT code (191 atoms): 1,693 s on 8 vCPUs (AMD EPYC).", "r²SCAN saddle searches and searches for lower states under strain, in the DFT code (191 atoms): 2,879 s on 8 vCPUs (Intel Xeon).", "HSE06 relaxation and search for lower states of the perfect supercell, in the DFT code (190 atoms): 35 s on one H200.", "HSE06 relaxation and search for lower states, in the DFT code (191 atoms): 23 s on one H200.", "HSE06 saddle search and search for lower states, in the DFT code (191 atoms): 131 s on one H200.", "PBEsol relaxation and search for lower states of the perfect supercell, in the DFT code (190 atoms): 55 s on 8 vCPUs (AMD EPYC).", "PBEsol relaxation and search for lower states, in the DFT code (191 atoms): 85 s on 8 vCPUs (AMD EPYC).", "PBEsol saddle search and search for lower states, in the DFT code (191 atoms): 1,254 s on 8 vCPUs (Intel Xeon).", "DD-r²SCAN relaxation and search for lower states of the perfect supercell, in the DFT code (190 atoms): 36 s on one H200.", "DD-r²SCAN relaxation and search for lower states, in the DFT code (191 atoms): 57 s on one H200.", "DD-r²SCAN saddle search and search for lower states, in the DFT code (191 atoms): 308 s on one H200."]}